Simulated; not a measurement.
{"formula": "KAlW2O8", "space_group": "P-3m1", "property": "relaxed structure and formation energy", "method": {"name": "r²SCAN", "program": "dft", "known_error": "On oxides and halides in our tests, it missed measured formation enthalpies by 0.07 eV per atom and volumes by 1% on average. Its competing phases and elements may have used any of our builds. Put on one zero, their energies agreed within 0.13 meV per atom in nine of ten, but about one magnetic run in fifty ended in another state."}, "notes": ["The values with spin–orbit coupling rest on a further run, with no atom moved. All the others leave it out.", "The hull is built from a list of measured and predicted phases of these elements, in the same method. Most of those were relaxed by a learned potential and then loosely by DFT, which in a few left the potential's cell as it was.", "In our tests the cohesive energies of 22 transition metals missed by 0.4 eV per atom on average, and a compound carries its elements' errors in proportion.", "A label such as O1 counts that element's sites, in the structure's order.", "The formation energy is relative to bcc K, fcc Al, bcc W and O₂ molecules.", "Our list of phases has no other structure of this formula, so none was compared.", "In a wide-gap oxide of Ti, V, Nb, Ta, Mo or W, the gap in r²SCAN is typically 0 to 15% below the measured edge of absorption, by our tests."], "values": {"formation_energy_eV_per_atom": -2.554, "energy_above_hull_meV_per_atom": 11, "cohesive_energy_eV_per_atom": 6.15, "band_gap_eV": 5.2, "gap_is_direct": true, "least_direct_gap_eV": 5.2, "density_g_per_cm3": 4.96, "volume_Å3_per_atom": 15.68, "magnetic_order": "none", "formation_energy_with_spin_orbit_eV_per_atom": -2.545, "band_gap_with_spin_orbit_eV": 5.16, "least_direct_gap_with_spin_orbit_eV": 5.16, "dimensions_of_bonding": 3, "is_polar": false, "nearest_neighbours_Å": {"W–O": 1.74, "Al–O": 1.88, "K–O": 2.83}, "neighbours": {"K": "12 O (6 at 2.83 and 6 at 3.22 Å)", "Al": "6 O at 1.88 Å [AlO₆ octahedron]", "W": "4 O (1 at 1.74 and 3 at 1.78 Å) [WO₄ tetrahedron]", "O1": "1 W at 1.74 Å and 3 K at 3.22 Å", "O2": "1 W at 1.78 Å, 1 Al at 1.88 Å (W–O–Al 162°) and 1 K at 2.83 Å"}, "shortest_distances_of_other_pairs_Å": {"K–Al": 3.5, "Al–W": 3.62, "K–W": 3.7}, "lowest_mixture_of_other_formulas": [{"formula": "K2W4O13", "space_group": "P1", "share_of_atoms": 0.792, "formation_energy_eV_per_atom": -2.369, "structure_is_from": "the Materials Project"}, {"formula": "Al2O3", "space_group": "R-3c", "share_of_atoms": 0.208, "formation_energy_eV_per_atom": -3.308, "structure_is_from": "the Materials Project"}], "energy_above_that_mixture_meV_per_atom": 11}, "structure": {"cell": {"a": 5.571, "c": 7}, "sites": [["K", "1a", 0, 0, 0], ["Al", "1b", 0, 0, 0.5], ["W", "2d", "1/3", "2/3", 0.2612], ["O", "2d", "1/3", "2/3", 1.0126], ["O", "6i", 0.1576, 0.8424, 0.341]], "relaxed_in": "r²SCAN", "before_relaxation": {"source": "a calculated one from the Open Quantum Materials Database", "space_group": "P-3m1", "cell": {"a": 5.555, "c": 6.821}, "sites": [["K", "1a", 0, 0, 0], ["Al", "1b", 0, 0, 0.5], ["W", "2d", "1/3", "2/3", 0.2502], ["O", "2d", "1/3", "2/3", 0.9913], ["O", "6i", 0.1568, 0.8432, 0.3359]]}}, "notes_on_the_results": {"notes": ["DFT reaches this structure both by itself and after a learned potential has taken the relaxation's first steps. No distortion of lower symmetry was looked for, except any that an order of spins or orbitals brings, so the crystal may be unstable against one.", "Through its 6 O, Al shares corners with 6 W. Through its 4 O, W shares corners with 3 Al. That count leaves out K.", "No moments survive from a start with parallel spins.", "The band gap is direct, at Γ."]}, "run_times": {"relaxation_and_ground_state": ["The learned potential PET-MAD, first guess at the structure, which DFT may not use (12 atoms): 8 s on 4 vCPUs (AMD EPYC).", "r²SCAN single point, 4 runs (12 atoms): from 4 s (36 k-points) to 11 s (4×4×4 k-mesh, spin-polarised) on 4 vCPUs, summing to 33 s.", "r²SCAN relaxation, 2 runs (12 atoms, 6 steps): 6 s (36 k-points) and 7 s (4×4×4 k-mesh) on 4 vCPUs (AMD EPYC).", "r²SCAN single point with band energies, 2 runs (12 atoms, 4×4×4 k-mesh): 6 s (bands at 13 k-points) and 13 s (bands at 38 k-points) on 4 vCPUs (AMD EPYC).", "r²SCAN+SOC single point with band energies (12 atoms, 36 k-points, bands at 9 k-points): 10 s on 4 vCPUs (AMD EPYC).", "Together these used 5.5 vCPU-minutes."]}}